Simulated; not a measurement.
{"formula": "CoCrSe3", "space_group": "Cmc2_1", "property": "band gap", "method": {"name": "HSE06, without phonons or spin–orbit coupling", "program": "dft", "known_error": "In our tests HSE06 left no gap in two magnets that are measured to have one of about 1 eV or more."}, "notes": ["The calculation keeps the crystal's symmetry, so it could miss a gap that needs orbitals or charges to order, or atoms to pair.", "The remaining notes are on the crystal's structure and ground state.", "Without a U, r²SCAN can turn an insulating sulfide or selenide with moments into a metal, as r²SCAN did GaV₄S₈ in our tests, though most such metals had no gap in HSE06 either.", "r²SCAN can give a metal moments that are too large, or that the real one lacks, and can choose the wrong order."], "structure": {"cell": {"a": 3.689, "b": 18.877, "c": 5.291}, "sites": [["Co", "4a", 0, 0.0052, 0], ["Cr", "4a", 0, 0.3289, 0.0172], ["Se", "4a", 0, 0.117, 0.25], ["Se", "4a", 0, 0.2119, 0.7986], ["Se", "4a", 0, 0.4471, 0.2332]], "relaxed_in": "r²SCAN", "starting_structure": "a calculated one from the Alexandria database"}, "values": {"band_gap_eV": 0.0}, "ground_state": {"method": "r²SCAN", "program": "dft", "energy_above_hull_meV_per_atom": 102, "band_gap_eV": 0.0, "magnetic_order": "ferromagnetic"}, "notes_on_the_results": {"notes": ["Neither spin has a gap at the Fermi level in HSE06."]}, "run_times": {"this_property": ["HSE06 single point with band energies, 2 runs (10 atoms, 100 k-points, bands at 11 k-points, spin-polarised): 1.7 to 3.5 min each on 16 vCPUs (AMD EPYC).", "PBEsol+U single point, 6 runs (10 atoms, 36 k-points, spin-polarised): 26 to 36 s each on 4 vCPUs (Intel Xeon), summing to 3.2 min.", "PBEsol+U search for the lowest filling of the orbitals (10 atoms, 36 k-points, spin-polarised, light settings): 4.2 min on 4 vCPUs (Intel Xeon).", "Together these used 1.9 vCPU-hours."]}}